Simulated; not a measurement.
{"formula": "Sr2GaSbO6", "space_group": "P2_1/c", "property": "band gap", "method": {"name": "HSE06, without phonons or spin–orbit coupling, but for the values that name the coupling", "program": "dft", "known_error": "In our tests on 31 oxides and halides of Zn, Cd, Ga, In, Ge, Sn or Sb, HSE06's gap was nearly always narrower than the measured one, by 0.55 eV on average."}, "notes": ["The change that spin–orbit coupling makes to the gap is from HSE06 made self-consistent with it."], "structure": {"cell": {"a": 5.594, "b": 5.562, "c": 9.635, "beta": 125.5}, "sites": [["Sr", "4e", 0.2478, 0.0054, 0.7497], ["Ga", "2a", 0, 0, 0], ["Sb", "2d", 0.5, 0, 0.5], ["O", "4e", 0.2175, 0.241, 0.4755], ["O", "4e", 0.235, 0.7415, 0.4755], ["O", "4e", 0.2971, 0.0016, 0.2501]], "relaxed_in": "r²SCAN", "starting_structure": "a calculated one from the Alexandria database"}, "values": {"band_gap_eV": 3.25, "gap_type": "direct", "valence_top_at": "Γ", "conduction_bottom_at": "Γ", "least_direct_gap_eV": 3.25, "band_gap_with_spin_orbit_eV": 3.25, "least_direct_gap_with_spin_orbit_eV": 3.25}, "measured": ["Measured on Sr2GaSbO6 (B-site ordered tetragonal double perovskite, I4/m): band gap 3.83 eV (powder, 300 K, diffuse reflectance).", "Measured on Sr2GaSbO6 (I4/m): band gap 3.52 eV (powder, 295 K, diffuse reflectance)."], "ground_state": {"method": "r²SCAN", "program": "dft", "energy_above_hull_meV_per_atom": 0, "band_gap_eV": 2.27, "band_gap_with_spin_orbit_eV": 2.27, "magnetic_order": "none"}, "run_times": {"this_property": ["HSE06 single point with band energies (20 atoms, 32 k-points, bands at 1 k-point): 19 s on 16 vCPUs (AMD EPYC).", "HSE06 single point (20 atoms, 18 k-points): 9 s on 16 vCPUs (AMD EPYC).", "HSE06+SOC single point (20 atoms, 18 k-points): 78 s on 16 vCPUs (AMD EPYC).", "Together these used 28 vCPU-minutes."]}}